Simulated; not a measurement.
{"formula": "Ba3Sn2", "space_group": "P4_32_12", "property": "piezoelectric response", "method": {"name": "r²SCAN, from the Berry phases and stresses of strained cells, the Born charges and the vibrations at Γ, at 0 K", "program": "dft", "known_error": "In our tests of r²SCAN on three crystals like wurtzite, d₃₃ was 2 to 20% from the measured one, and a soft crystal's coefficients, or those whose electrons' and atoms' parts largely cancel, can be much further off."}, "notes": ["The coefficients are the independent ones of one domain, in Voigt's notation, with x along a and y in the plane of a and b. e is for a held strain, and d for a free crystal. Both change sign in the inverted crystal.", "The values leave out spin–orbit coupling."], "values": {"largest_longitudinal_e_C_per_m2": 0.0, "largest_longitudinal_d_pC_per_N": 0.0, "largest_shear_d_pC_per_N": 8.5, "size_of_hydrostatic_d_pC_per_N": 0.0, "largest_longitudinal_g_mV_m_per_N": 0.0, "largest_thickness_coupling_k2_percent": 0.0, "largest_shear_thickness_coupling_k2_percent": 0.2, "largest_clamped_film_e31f_C_per_m2": 0.17, "largest_harvesting_figure_GPa": 0.12, "e_C_per_m2": {"e14": -0.17}, "d_pC_per_N": {"d14": -8.5}, "elastic_constants_GPa": {"C11": 48.5, "C12": 14.6, "C13": 17.6, "C33": 55.3, "C44": 19.9, "C66": 9.6}}, "structure": {"cell": {"a": 6.68, "c": 18.021}, "sites": [["Ba", "4a", 0.1765, 0.1765, 0], ["Ba", "8b", 0.0834, 0.3411, 0.386], ["Sn", "8b", 0.0851, 0.1723, 0.7974]], "relaxed_in": "r²SCAN", "starting_structure": "a calculated one from the Materials Project"}, "ground_state": {"method": "r²SCAN", "program": "dft", "energy_above_hull_meV_per_atom": 0, "magnetic_order": "none"}, "notes_on_the_results": {"notes": ["Its symmetry allows a shear response alone, and no longitudinal one. Of e₁₄, −0.04 comes from the electrons with the atoms held, and −0.13 from the atoms' shifts.", "A plate's most nearly longitudinal thickness vibration has a coupling k² of under 0.1%, however the plate is cut. A shear thickness vibration's k² is up to 0.2%, with the normal along (x, y, z) = (0.77, 0.00, 0.64). Its motion is along (x, y, z) = (0.00, 1.00, 0.00), with an e of 0.08 C/m² in size and a stiffness at zero field of 13.9 GPa. The static permittivity along that normal is 27.8.", "In a film that its substrate holds in the plane, the transverse coefficient e₃₁,f, which is the charge on its faces for a stretch in the plane, is up to 0.17 C/m² in size, with the film's normal along (x, y, z) = (0.37, 0.93, 0.08). With that normal, e₃₁,f is −0.17 C/m² for a stretch along (x, y, z) = (−0.68, 0.21, 0.70), against +0.16 for one across that. Of the −0.17, −0.04 comes from the electrons with the atoms held, and −0.13 from the atoms' shifts. The harvesting figure e₃₁,f²/ε is up to 0.12 GPa, with the normal along (x, y, z) = (0.37, 0.93, 0.08), where the film's relative permittivity is 28.1.", "The largest shear coefficient of any cut is 8.5 pC/N in size, with the field along any direction normal to c, and the shear in the plane normal to the field. The crystal isn't polar, so an equal pressure on all sides gives no polarisation.", "The remaining notes are on the crystal's structure and ground state.", "At its size, the gap in r²SCAN is typically 20 to 40% too narrow, by our tests, and can be under half the real one."]}, "run_times": {"this_property": ["r²SCAN DFPT Γ-point phonons, permittivity and Born charges with their ground state (20 atoms, 50 k-points, further k-points of its own for the field's response): 5.9 min on 16 vCPUs (AMD EPYC).", "r²SCAN single point with Berry-phase polarisation, 5 runs (20 atoms, 147 k-points): 31 to 58 s each on 16 vCPUs (AMD EPYC), summing to 3.5 min.", "Together these used 2.5 vCPU-hours."]}}